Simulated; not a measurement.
{"formula": "Cs2CrS3", "space_group": "Cmce", "property": "relaxed structure and formation energy", "method": {"name": "r²SCAN+rVV10", "program": "dft"}, "notes": ["A learned potential took the relaxation's first steps, and DFT finished it. No distortion of lower symmetry was looked for, except any that an order of spins or orbitals brings, so the crystal may be unstable against one.", "The hull is built from a list of measured and predicted phases of these elements, in the same method. Most of those were relaxed by a learned potential and then loosely by DFT, which in a few left the potential's cell as it was.", "In our tests the cohesive energies of 22 transition metals missed by 0.4 eV per atom on average, and a compound carries its elements' errors in proportion.", "A label such as Cs1 counts that element's sites, in the structure's order.", "The formation energy is relative to bcc Cs, antiferromagnetic bcc Cr and orthorhombic S₈.", "Without a U, the gap in r²SCAN+rVV10 of a compound with moments on an open d shell can be several times too narrow.", "r²SCAN+rVV10 can choose the wrong magnetic order, or give one to a crystal that really has none."], "caution": "Some of these results are doubtful; see the notes after them.", "structure": {"cell": {"a": 6.996, "b": 13.793, "c": 16.177}, "sites": [["Cs", "8f", 0, 0.0676, 0.1445], ["Cs", "8f", 0, 0.132, 0.5689], ["Cr", "8f", 0, 0.2572, 0.3257], ["S", "8e", 0.25, 0.3058, 0.25], ["S", "8f", 0, 0.1053, 0.3522], ["S", "8f", 0, 0.1652, 0.9397]], "relaxed_in": "r²SCAN+rVV10", "before_relaxation": {"source": "a calculated one from the Alexandria database", "space_group": "Cmce", "cell": {"a": 7.119, "b": 14.371, "c": 16.259}, "sites": [["Cs", "8f", 0, 0.0646, 0.1441], ["Cs", "8f", 0, 0.1387, 0.5722], ["Cr", "8f", 0, 0.2466, 0.3254], ["S", "8e", 0.25, 0.2815, 0.25], ["S", "8f", 0, 0.1002, 0.3564], ["S", "8f", 0, 0.1695, 0.9346]]}}, "values": {"formation_energy_eV_per_atom": -1.165, "energy_above_hull_meV_per_atom": 61, "cohesive_energy_eV_per_atom": 3.59, "band_gap_eV": 0.46, "gap_is_direct": false, "least_direct_gap_eV": 0.5, "density_g_per_cm3": 3.52, "volume_Å3_per_atom": 32.52, "magnetic_order": "ferromagnetic", "kind_of_order_is_decided_in_this_method": false, "net_moment_μB_per_formula_unit": 2.0, "dimensions_of_bonding": 3, "is_polar": false, "nearest_neighbours_Å": {"Cr–S": 2.13, "Cs–S": 3.4}, "neighbours": {"Cs1": "9 S (5 at 3.40 to 3.58 and 4 at 4.09 to 4.36 Å), 4 Cr (1 at 3.93, 1 at 4.31 and 2 at 4.39 Å) and 1 Cs at 4.32 Å", "Cs2": "7 S at 3.49 to 3.53 Å", "Cr": "4 S (1 at 2.13, 1 at 2.14 and 2 at 2.24 Å) [CrS₄ tetrahedron, angles 103 to 114°]", "S1": "2 Cr at 2.24 Å (145° apart) and 6 Cs (2 at 3.52, 2 at 4.09 and 2 at 4.36 Å)", "S2": "1 Cr at 2.14 Å and 5 Cs at 3.40 to 3.54 Å", "S3": "1 Cr at 2.13 Å and 5 Cs (2 at 3.49, 2 at 3.53 and 1 at 3.58 Å)"}, "lowest_mixture_of_other_formulas": [{"formula": "Cs3CrS4", "space_group": "Pnma", "share_of_atoms": 0.571, "formation_energy_eV_per_atom": -1.216, "structure_is_from": "Alexandria"}, {"formula": "Cs4CrS4", "space_group": "P4_2/nmc", "share_of_atoms": 0.214, "formation_energy_eV_per_atom": -1.279, "structure_is_from": "Alexandria"}, {"formula": "CsCr3S5", "space_group": "C2/m", "share_of_atoms": 0.214, "formation_energy_eV_per_atom": -1.2, "structure_is_by_analogy": true}], "energy_above_that_mixture_meV_per_atom": 61}, "notes_on_the_results": {"notes": ["Through its 4 S, Cr shares corners with 2 Cr (Cr–S–Cr 145°). That count leaves out Cs.", "Another structure of this formula, one from our own calculations in space group C2/m, lies 59 meV per atom below the crystal. That structure has a formation energy of −1.224 eV per atom and 32.6 Å³ per atom, and is listed with 12 atoms in its primitive cell. On its own mesh of k-points, that structure's gap is 1.0 eV in r²SCAN+rVV10 (a full calculation may find another magnetic order, and a gap that differs by about 1 eV).", "The magnetic order is undecided, since the lowest states are too close to rank with confidence.", "The band gap is indirect, from the zone-boundary point k = (0, 1, 0) to a point near k = (0.2, 1, 0). At their nearest, the two edges' k-points lie 0.18 Å⁻¹ apart. Both edges of the gap belong to the majority spin. The least direct gap within one spin lies at a point near k = (0.14, 1, 0). Here k is in the reciprocal axes of the conventional cell."], "on_the_method": {"known_error": "On compounds with a large volume per atom in our tests, it missed measured formation enthalpies by 0.06 eV per atom and volumes by 1.7% on average. Its competing phases and elements may have used any of our builds. Put on one zero, their energies agreed within 0.13 meV per atom in nine of ten, but about one magnetic run in fifty ended in another state."}}, "run_times": {"relaxation_and_ground_state": ["The learned potential PET-OMat, first guess at the structure, which DFT may not use (24 atoms): 8 s on 4 vCPUs (AMD EPYC).", "r²SCAN+rVV10 single point, 19 runs: from 12 s (24 atoms, 30 k-points, light settings) to 72 s (48 atoms, 24 k-points, spin-polarised, light settings) on 16 vCPUs, summing to 11 min.", "r²SCAN+rVV10 relaxation, 3 runs (24 atoms, spin-polarised): from 48 s (24 k-points, 7 steps) to 85 s (30 k-points, 6 steps) on 16 vCPUs (Intel Xeon), summing to 3.3 min.", "r²SCAN+rVV10 single point with band energies, 2 runs (24 atoms, 81 k-points, spin-polarised): 30 s (bands at 12 k-points) and 75 s (bands at 58 k-points) on 16 vCPUs (Intel Xeon).", "Together these used 4.2 vCPU-hours."]}}